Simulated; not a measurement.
{"formula": "Re3S4Cl", "space_group": "P2_1/c", "property": "effective masses", "method": {"name": "r²SCAN without spin–orbit coupling or phonons, as the bare bands' conductivity masses, averaged over each edge's carriers at 300 K", "program": "The DFT code and BoltzTraP2 26.3.1", "known_error": "We have no test on bands as narrow as its holes', whose masses depend strongly on the functional, and whose real carriers often hop as small polarons, while in our tests the electrons' masses of 12 semiconductors were 8% off HSE06's."}, "notes": ["A carrier's mass is the harmonic mean over directions.", "The distance to the next band is the least at one k-point, among the states within 0.1 eV of the edge.", "Spin–orbit coupling on its heavy atoms can change the masses markedly.", "The remaining notes are on the crystal's structure and ground state.", "The gap in r²SCAN is typically 20 to 30% too narrow, by our tests."], "caution": "The crystal's structure or ground state is in some doubt; see the notes after the results.", "structure": {"cell": {"a": 6.412, "b": 11.429, "c": 11.141, "beta": 113.22}, "sites": [["Re", "4e", 0.0285, 0.0712, 0.1534], ["Re", "4e", 0.0301, 0.1438, 0.9346], ["Re", "4e", 0.3062, 0.5202, 0.5633], ["S", "4e", 0.2315, 0.716, 0.4793], ["S", "4e", 0.2746, 0.0525, 0.8437], ["S", "4e", 0.2839, 0.5854, 0.7611], ["S", "4e", 0.3391, 0.1776, 0.1413], ["Cl", "4e", 0.0824, 0.1547, 0.3685]], "relaxed_in": "r²SCAN", "starting_structure": "a calculated one from the Materials Project"}, "values": {"electron_mass_mₑ": 2.4, "electron_masses_by_direction_mₑ": {"at 26° from [101]": 1.3, "along b": 2.5, "at 6° from [10−1]": 8.0}, "electron_density_of_states_mass_mₑ": 2.8, "effective_density_of_conduction_states_at_300_K_per_cm3": 1.2e+20, "conduction_bottom_at": "Γ", "distance_to_the_next_conduction_band_eV": 0.03, "hole_mass_mₑ": 6.3, "hole_masses_by_direction_mₑ": {"along a": 3.0, "along b": 12, "normal to the ab plane": 16}, "hole_density_of_states_mass_mₑ": 9.4, "effective_density_of_valence_states_at_300_K_per_cm3": 7.2e+20, "valence_top_at": "Γ", "distance_to_the_next_valence_band_eV": 0.0}, "ground_state": {"method": "r²SCAN", "program": "dft", "energy_above_hull_meV_per_atom": 0, "magnetic_order": "none"}, "notes_on_the_results": {"notes": ["The remaining notes are on the crystal's structure and ground state.", "Learned potentials relaxed some other structures of this formula and put them higher, and DFT didn't calculate them, so one may still be lower."]}, "run_times": {"this_property": ["r²SCAN single point with band energies, 6 runs (32 atoms, 12 k-points): from 19 s (bands at 28 k-points) to 1.9 min (bands at 320 k-points) on 16 vCPUs (AMD EPYC), summing to 6.6 min.", "r²SCAN single point with band energies (32 atoms, 12 k-points, bands at 1 k-point): 16 s on 4 vCPUs (AMD EPYC).", "BoltzTraP2, band interpolation and Boltzmann transport (32 atoms, 12 bands, 534 irreducible k-points): 14 s on 4 vCPUs (AMD EPYC).", "Together these used 1.8 vCPU-hours."]}}